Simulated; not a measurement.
{"material": "amorphous SiO₂/largely crystalline HfO₂ with an oxide layer of 75% Eu and 25% U", "family": "dipole layers between amorphous silica and largely crystalline hafnia", "design": {"dopant": "Eu", "codopant": "U", "share": 25}, "added_cations_1e14_per_cm2": {"Eu": 5.44, "U": 1.81}, "method": "Learned potentials made this structure. NEP89 quenched the two films, and PET-MAD relaxed them, and then, with every mass set to 25 u, melted the middle of the stack at 5000 K, held it at 3200 K for 4.5 ps, cooled it to 1400 K in 9 ps and then to 100 K, and relaxed it. r²SCAN in VASP at 420 eV (PAW, Γ point, dipole correction) then relaxed it for up to 12 steps, towards 0.12 eV/Å. Atoms tagged 0 stayed where the potentials put them, and those tagged 2 moved as one body. A threshold shift is the vacuum step of a blank, which is the same stack with a layer of HfO₂, less this stack's. The learned potential is poor for open 4f shells, so it melted Y in place of Eu, and only the DFT relaxation tells the two apart. There Eu is trivalent, with its 4f electrons held in the core, so their levels are left out of the gap. Our DFT code has no PAW file of Eu, Gd or Yb with 4f in the core, so VASP calculated these cells. The undoped ones are our DFT code's.", "check_against_measurements": "This method missed its check: for six elements, differences between mean shifts were 0.32 V off, where 0.25 was allowed and predicting no change gives 0.44. That supports a large change's direction, and not its size. The other quantities are unchecked. No measured shift was compared for Eu. No measured shift was compared for U.", "limits": "There is no silicon channel, gate metal or fixed charge, and the layer was put at the interface by hand. The potentials have no explicit long-range electrostatics. PET-MAD's energies favour large dipoles more than r²SCAN's do, so it probably exaggerates differences between layers. The slab's free faces can set its gap. The melt's height is fixed by an assumed volume for each oxide, which the added thickness mostly repeats.", "note": "This is one small glass. Its step scatters from glass to glass by 0.6 to 1.2 V, depending on the layer, so only the mean of many is a prediction. A state's shares are of its weight inside VASP's PAW spheres, and another division would give other shares.", "zero_of_the_shifts": "The blank only adds HfO₂ to HfO₂, which should shift nothing, yet its vacuum step lies 0.26 ± 0.05 V from that of the stack with no layer, for an unknown cause. So the zero of these shifts is unsure by about that much, and those from the blank were mostly more negative than the measured ones.", "threshold_shift_of_all_cells_V": {"mean": -0.337, "standard_error": 0.071, "cells": 123, "mean_from_the_stack_with_no_layer": -0.099}, "r2SCAN": {"vacuum_step_hafnia_less_silica_eV": -0.888, "slab_gap_eV": 1.964, "highest_filled_state_shares": {"Si": 0.0, "O": 0.95, "Hf": 0.05, "U": 0.0, "Eu": 0.0}, "lowest_empty_state_shares": {"Si": 0.0, "O": 0.02, "Hf": 0.01, "U": 0.97, "Eu": 0.0}, "threshold_shift_V": -0.906, "largest_force_left_eV_per_angstrom": 0.374, "dopants": {"Eu": {"effective_coordination_number": 5.01, "oxygen_bond_angstrom": 2.298, "share_of_its_oxygens_on_Si": 0.33, "share_of_its_oxygens_on_Hf": 0.73}, "U": {"effective_coordination_number": 3.54, "oxygen_bond_angstrom": 1.929, "share_of_its_oxygens_on_Si": 0.0, "share_of_its_oxygens_on_Hf": 0.62}}, "Si_O_Si_bridges": 42, "oxygens_on_one_Si": 12, "O_O_bonds": 0}, "structure_from_the_learned_potentials": {"cell_angstrom": [10.5, 10.5, 30.0], "elements": "Si O O Si O O Si O O O O O O O O O O O Si Si O Si O O O O Si Si O O Si O O Si Si O Si O Si Si O O O O Si Si O O O O O O O Si Si O O O Si Si Si O O Si O O O Si O O O Si O O O O Hf O O O O Hf O O O O Hf O O O O O O Hf O Hf O O Hf O O O O Hf Hf Hf Hf Hf O Hf Hf Hf Hf O Hf Hf Hf O Hf O O O O Hf O Hf O O O O O O O O O O Hf O O Hf O Hf O O O O O U Eu O O O Eu U O Eu O O O Eu O Eu O O O Eu O", "tags": "00100110100011011001000010011011101100100111100001101101110010010111010111121121111211222212122221221222112121112122112211122111221212221122211211111111111111111111111", "positions_angstrom": [[9.808, 4.388, 6.209], [6.827, 3.411, 8.003], [4.25, 10.256, 19.178], [0.954, 9.727, 6.657], [6.502, 7.398, 5.661], [5.047, 6.964, 10.002], [3.067, 4.537, 9.417], [2.878, 5.903, 8.565], [8.402, 7.879, 9.989], [0.759, 0.532, 5.671], [5.803, 4.938, 6.213], [9.678, 7.114, 7.665], [3.109, 6.465, 15.678], [3.972, 1.181, 11.837], [9.866, 4.404, 7.824], [2.878, 8.225, 9.445], [9.816, 2.166, 12.775], [4.779, 7.23, 7.498], [6.358, 0.833, 6.645], [7.697, 8.494, 15.792], [8.28, 4.0, 5.815], [10.03, 7.358, 6.101], [0.396, 3.266, 5.716], [7.738, 0.859, 7.543], [6.309, 4.647, 10.207], [0.888, 8.255, 5.975], [6.811, 3.658, 6.406], [9.289, 9.213, 10.542], [2.35, 9.72, 11.453], [4.859, 0.7, 7.361], [0.074, 4.225, 9.258], [1.691, 6.985, 11.597], [5.56, 2.956, 12.837], [3.263, 0.778, 7.795], [5.836, 3.396, 9.284], [3.739, 4.955, 10.902], [3.914, 7.117, 8.841], [10.159, 9.804, 7.679], [5.513, 1.679, 11.797], [6.037, 6.415, 6.856], [4.265, 3.652, 8.822], [0.836, 4.317, 12.033], [5.902, 2.108, 10.257], [1.665, 3.787, 9.26], [5.264, 5.638, 10.909], [0.844, 1.93, 6.521], [7.196, 6.24, 8.015], [6.655, 10.052, 5.664], [10.175, 5.834, 5.535], [1.463, 1.757, 11.314], [0.028, 5.685, 9.978], [2.39, 1.992, 7.084], [0.315, 8.761, 10.245], [2.682, 0.76, 10.977], [7.415, 8.677, 6.058], [8.835, 9.326, 12.084], [9.913, 3.113, 10.244], [3.099, 0.848, 9.403], [9.21, 0.554, 8.19], [8.287, 7.394, 8.433], [0.243, 2.805, 11.655], [6.299, 2.237, 5.8], [8.869, 8.301, 5.414], [1.822, 8.388, 10.685], [10.222, 1.77, 7.721], [4.584, 1.937, 15.287], [6.49, 0.568, 12.379], [5.675, 2.91, 14.476], [7.6, 8.695, 7.7], [8.987, 0.118, 9.751], [2.43, 9.941, 7.325], [0.426, 5.837, 11.563], [6.27, 3.093, 17.15], [9.683, 6.36, 12.388], [5.207, 4.403, 15.005], [6.216, 9.054, 24.575], [4.254, 3.405, 16.929], [4.119, 2.64, 18.769], [2.717, 9.056, 24.577], [6.284, 5.721, 20.812], [9.642, 0.142, 20.86], [7.605, 1.655, 16.978], [7.128, 2.225, 14.847], [4.462, 6.651, 22.573], [9.774, 5.412, 20.983], [0.878, 10.39, 18.944], [4.46, 2.653, 24.149], [9.714, 6.615, 24.534], [0.964, 9.375, 22.764], [2.714, 3.802, 24.587], [1.855, 1.209, 16.273], [6.211, 1.36, 24.52], [0.699, 8.166, 17.85], [2.714, 10.49, 23.044], [0.956, 1.405, 22.564], [6.216, 10.491, 23.047], [4.46, 1.4, 22.563], [7.391, 9.906, 14.982], [9.715, 10.495, 23.05], [9.716, 9.058, 24.582], [4.842, 5.212, 17.773], [4.465, 9.373, 22.758], [7.964, 1.404, 22.568], [4.466, 7.907, 24.154], [0.765, 1.343, 20.38], [8.016, 1.561, 20.422], [0.961, 2.653, 24.154], [9.824, 4.112, 19.272], [6.209, 3.802, 24.577], [2.471, 9.096, 18.538], [9.605, 9.214, 18.819], [8.152, 6.722, 20.468], [7.967, 7.907, 24.154], [6.258, 0.127, 20.76], [6.212, 5.242, 23.053], [2.713, 5.242, 23.059], [1.115, 6.696, 20.478], [9.685, 2.73, 20.786], [0.965, 7.909, 24.159], [9.712, 1.362, 24.524], [8.261, 7.428, 14.739], [2.647, 0.853, 20.922], [9.96, 7.86, 20.278], [9.714, 5.245, 23.06], [7.967, 6.653, 22.572], [4.544, 7.128, 17.062], [9.462, 1.514, 16.145], [6.267, 2.629, 20.495], [7.965, 4.127, 22.767], [7.968, 9.376, 22.761], [0.787, 5.452, 18.933], [2.714, 6.614, 24.53], [6.142, 8.074, 16.194], [2.71, 1.36, 24.515], [0.963, 4.128, 22.772], [6.217, 6.611, 24.524], [6.233, 9.633, 18.908], [8.273, 2.814, 18.654], [4.459, 4.124, 22.762], [7.962, 2.656, 24.154], [9.711, 3.804, 24.586], [4.499, 1.408, 20.315], [8.586, 8.731, 17.11], [0.96, 6.656, 22.576], [8.26, 5.474, 18.912], [0.74, 2.616, 18.779], [2.322, 3.992, 16.601], [3.939, 6.07, 13.786], [5.052, 10.111, 15.467], [3.645, 9.048, 16.796], [2.93, 6.994, 18.32], [4.575, 7.799, 13.93], [7.905, 7.33, 12.698], [0.713, 2.602, 16.51], [7.716, 8.479, 19.681], [8.306, 0.789, 13.47], [2.471, 8.239, 20.411], [5.832, 6.084, 12.342], [5.382, 7.816, 18.798], [6.448, 4.223, 19.024], [10.201, 4.21, 16.85], [4.275, 6.745, 20.359], [6.094, 0.284, 17.202], [2.672, 5.453, 20.986], [8.104, 0.346, 18.712], [1.296, 6.156, 17.013], [2.904, 4.654, 13.584]]}, "structure_after_r2SCAN": {"cell_angstrom": [10.5, 10.5, 30.0], "elements": "Si O O Si O O Si O O O O O O O O O O O Si Si O Si O O O O Si Si O O Si O O Si Si O Si O Si Si O O O O Si Si O O O O O O O Si Si O O O Si Si Si O O Si O O O Si O O O Si O O O O Hf O O O O Hf O O O O Hf O O O O O O Hf O Hf O O Hf O O O O Hf Hf Hf Hf Hf O Hf Hf Hf Hf O Hf Hf Hf O Hf O O O O Hf O Hf O O O O O O O O O O Hf O O Hf O Hf O O O O O U Eu O O O Eu U O Eu O O O Eu O Eu O O O Eu O", "tags": "00100110100011011001000010011011101100100111100001101101110010010111010111121121111211222212122221221222112121112122112211122111221212221122211211111111111111111111111", "positions_angstrom": [[9.808, 4.388, 6.209], [6.827, 3.411, 8.003], [4.075, 10.47, 18.936], [0.954, 9.727, 6.657], [6.502, 7.398, 5.661], [5.064, 6.956, 9.979], [3.075, 4.547, 9.431], [2.878, 5.903, 8.565], [8.405, 7.905, 9.974], [0.759, 0.532, 5.671], [5.803, 4.938, 6.213], [9.678, 7.114, 7.665], [2.859, 6.713, 15.372], [3.952, 1.202, 11.824], [9.866, 4.404, 7.824], [2.893, 8.235, 9.456], [9.873, 2.263, 12.828], [4.779, 7.23, 7.498], [6.358, 0.833, 6.645], [7.526, 8.436, 15.77], [8.28, 4.0, 5.815], [10.03, 7.358, 6.101], [0.396, 3.266, 5.716], [7.738, 0.859, 7.543], [6.33, 4.626, 10.207], [0.888, 8.255, 5.975], [6.811, 3.658, 6.406], [9.292, 9.216, 10.537], [2.306, 9.777, 11.441], [4.859, 0.7, 7.361], [0.067, 4.271, 9.267], [1.716, 7.025, 11.61], [5.504, 3.087, 12.68], [3.263, 0.778, 7.795], [5.84, 3.388, 9.28], [3.769, 4.985, 10.909], [3.914, 7.117, 8.841], [10.159, 9.804, 7.679], [5.484, 1.722, 11.769], [6.037, 6.415, 6.856], [4.265, 3.652, 8.822], [0.79, 4.41, 12.015], [5.905, 2.072, 10.218], [1.657, 3.824, 9.277], [5.323, 5.653, 10.906], [0.844, 1.93, 6.521], [7.196, 6.24, 8.015], [6.655, 10.052, 5.664], [10.175, 5.834, 5.535], [1.469, 1.837, 11.317], [0.007, 5.743, 9.972], [2.39, 1.992, 7.084], [0.316, 8.752, 10.223], [2.657, 0.809, 10.966], [7.415, 8.677, 6.058], [8.878, 9.404, 12.08], [9.904, 3.159, 10.256], [3.082, 0.868, 9.397], [9.21, 0.554, 8.19], [8.287, 7.394, 8.433], [0.252, 2.882, 11.662], [6.299, 2.237, 5.8], [8.869, 8.301, 5.414], [1.826, 8.426, 10.676], [10.222, 1.77, 7.721], [4.354, 2.154, 15.048], [6.405, 0.632, 12.474], [5.512, 3.104, 14.331], [7.6, 8.695, 7.7], [8.998, 0.126, 9.747], [2.43, 9.941, 7.325], [0.388, 5.93, 11.559], [5.918, 3.257, 16.961], [9.693, 6.522, 12.408], [5.066, 4.624, 14.774], [5.974, 9.413, 24.344], [3.916, 3.559, 16.713], [3.79, 2.843, 18.546], [2.476, 9.416, 24.346], [6.045, 6.079, 20.624], [9.408, 0.479, 20.632], [7.375, 1.947, 16.839], [6.946, 2.361, 14.74], [4.22, 7.01, 22.342], [9.53, 5.748, 20.753], [0.625, 10.744, 18.733], [4.218, 3.012, 23.918], [9.472, 6.974, 24.303], [0.722, 9.735, 22.533], [2.472, 4.161, 24.356], [1.798, 1.584, 16.323], [5.97, 1.72, 24.289], [0.389, 8.61, 17.528], [2.472, 10.85, 22.813], [0.714, 1.765, 22.333], [5.974, 10.851, 22.816], [4.218, 1.76, 22.332], [7.324, 9.623, 14.62], [9.473, 10.854, 22.819], [9.474, 9.418, 24.351], [4.445, 5.421, 17.458], [4.223, 9.733, 22.527], [7.722, 1.764, 22.337], [4.224, 8.266, 23.923], [0.526, 1.674, 20.166], [7.742, 1.915, 20.226], [0.72, 3.012, 23.923], [9.546, 4.462, 19.041], [5.967, 4.161, 24.346], [2.2, 9.453, 18.194], [9.364, 9.587, 18.694], [7.893, 7.056, 20.26], [7.725, 8.267, 23.924], [6.01, 0.458, 20.534], [5.97, 5.601, 22.822], [2.471, 5.602, 22.828], [0.851, 7.008, 20.242], [9.435, 3.061, 20.542], [0.723, 8.269, 23.928], [9.47, 1.722, 24.294], [8.41, 7.317, 15.017], [2.404, 1.137, 20.693], [9.718, 8.17, 20.007], [9.472, 5.604, 22.829], [7.726, 7.013, 22.341], [4.261, 7.362, 16.804], [9.241, 1.654, 15.984], [5.981, 2.933, 20.25], [7.723, 4.487, 22.536], [7.726, 9.735, 22.531], [0.491, 5.82, 18.664], [2.472, 6.974, 24.299], [5.934, 7.988, 15.844], [2.468, 1.719, 24.284], [0.721, 4.488, 22.541], [5.975, 6.971, 24.294], [6.067, 9.882, 18.637], [7.999, 3.165, 18.446], [4.218, 4.484, 22.531], [7.72, 3.015, 23.923], [9.47, 4.164, 24.355], [4.26, 1.652, 20.086], [8.078, 8.962, 17.193], [0.718, 7.015, 22.345], [8.007, 5.831, 18.689], [0.472, 2.95, 18.549], [2.008, 4.269, 16.366], [3.747, 6.184, 13.552], [4.944, 10.256, 15.044], [3.476, 9.321, 16.477], [2.64, 7.393, 18.018], [4.313, 7.957, 13.567], [7.877, 7.501, 12.92], [0.472, 2.87, 16.371], [7.439, 8.869, 19.693], [8.333, 0.858, 13.53], [2.115, 8.612, 20.085], [5.837, 6.133, 12.343], [5.271, 8.044, 18.436], [6.125, 4.593, 18.779], [9.865, 4.433, 16.657], [4.021, 7.261, 20.153], [6.018, 0.424, 16.836], [2.435, 5.843, 20.745], [7.855, 0.695, 18.539], [0.919, 6.537, 16.676], [2.749, 4.701, 13.547]]}, "run_times": ["melt and quench of 2 cells with the learned potential PET-MAD, 64 runs (167 atoms): 3,577 to 6,317 s each on 4 vCPUs (AMD EPYC, Intel Xeon).", "r²SCAN relaxation in VASP, 128 runs (167 atoms): 1,064 to 16,756 s each on 16 vCPUs (AMD EPYC, Intel Xeon).", "HSE06 single point in VASP, 4 runs (167 atoms): 1,799 to 2,546 s each on 16 vCPUs (AMD EPYC)."]}